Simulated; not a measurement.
{"material": "amorphous Si₆₃Mg₂₄B₁₃ oxide", "nominal_atomic_percent": {"B": 4.82, "Mg": 8.91, "O": 62.89, "Si": 23.38}, "how_its_cells_were_made": "The learned potential PET-MAD-S 1.6 cooled 6 melts of about 99 atoms (starting temperature 4100 to 4500 K) at 110 to 120 K/ps, with its pressure corrected to DFT's, to 45% of their starting temperature, and then to 300 K in a few ps. VASP, in r²SCAN+rVV10 without spin, then relaxed each glass's atoms and volume at 0 K. Springs kept the hot anions from pairing. So fast a quench leaves more disorder than a real glass has, and the composition may really crystallise or unmix.", "cell": "Number 5 of 6. One cell's values scatter about the glass's.", "atoms_in_the_cell": {"B": 4, "Mg": 9, "O": 61, "Si": 23}, "structure": {"method": "A learned potential's quench, last relaxed in r²SCAN+rVV10 by our DFT code.", "cubic_cell_side_angstrom": 11.049, "positions_angstrom": {"B": [[8.15, 3.42, 3.03], [8.58, 9.93, 7.78], [2.68, 9.11, 3.01], [2.38, 4.53, 3.98]], "Mg": [[2.5, 10.3, 8.39], [10.73, 4.28, 4.49], [6.34, 2.27, 5.2], [2.16, 6.97, 4.89], [3.97, 7.7, 7.29], [9.18, 10.58, 4.41], [2.74, 2.49, 5.06], [4.01, 11.01, 4.89], [4.98, 5.39, 5.65]], "O": [[4.57, 3.22, 8.2], [6.6, 1.55, 1.14], [10.56, 0.72, 3.23], [5.85, 9.65, 5.12], [1.82, 8.28, 3.55], [8.25, 9.58, 6.45], [1.08, 4.46, 7.75], [11.05, 10.25, 1.19], [6.66, 4.45, 8.86], [4.47, 1.78, 5.98], [9.62, 4.75, 6.03], [7.97, 5.38, 10.93], [9.23, 4.64, 8.73], [6.97, 2.8, 3.38], [9.04, 0.8, 0.95], [3.2, 5.05, 1.29], [8.52, 9.04, 3.58], [1.94, 0.1, 10.68], [6.1, 7.82, 3.29], [0.41, 1.8, 0.94], [4.34, 7.3, 5.21], [2.54, 9.83, 1.83], [3.08, 8.53, 8.9], [0.62, 2.64, 4.82], [8.15, 2.79, 10.33], [3.4, 4.47, 4.89], [6.68, 4.35, 5.5], [3.54, 7.27, 0.08], [1.31, 8.58, 10.83], [2.9, 2.4, 0.64], [6.72, 7.65, 10.34], [8.81, 4.15, 3.94], [1.31, 5.35, 4.08], [10.8, 2.14, 7.56], [1.39, 2.51, 9.59], [7.61, 0.64, 5.05], [2.4, 3.43, 3.07], [1.64, 6.38, 9.41], [8.13, 9.22, 8.84], [2.36, 2.29, 7.16], [4.71, 5.78, 7.54], [4.87, 3.27, 2.02], [4.04, 0.64, 8.47], [7.98, 7.23, 1.68], [3.87, 9.9, 6.87], [8.64, 3.2, 1.78], [5.08, 1.12, 3.55], [7.98, 6.18, 6.82], [4.4, 5.0, 10.05], [6.26, 0.09, 7.2], [2.09, 0.62, 4.52], [10.62, 0.31, 5.63], [5.76, 8.55, 7.83], [9.29, 0.02, 7.95], [5.69, 6.05, 1.05], [8.06, 6.48, 4.28], [0.83, 10.77, 7.87], [2.07, 6.82, 6.81], [3.93, 9.39, 3.64], [10.63, 6.58, 7.7], [5.67, 10.1, 9.57]], "Si": [[5.09, 4.69, 8.63], [7.11, 6.61, 0.49], [8.07, 5.23, 5.33], [6.99, 10.48, 5.91], [8.0, 4.31, 9.73], [3.32, 3.51, 1.73], [5.07, 10.29, 7.98], [5.08, 8.45, 4.32], [10.51, 0.65, 1.57], [1.14, 6.1, 7.89], [0.55, 1.08, 4.52], [4.25, 5.86, 0.35], [7.75, 7.7, 3.24], [1.66, 1.7, 10.95], [1.47, 9.9, 0.64], [1.09, 2.89, 8.04], [6.6, 8.79, 9.22], [3.94, 1.94, 7.52], [8.07, 2.08, 0.73], [10.68, 0.52, 7.3], [9.36, 5.61, 7.43], [2.4, 7.67, 10.05], [5.79, 2.03, 2.48]]}}, "density": {"method": "The volume that VASP's r²SCAN+rVV10 gave after the learned potential's quench.", "known_error": "It was 4% from the measured density (root mean square) in 45 oxide glasses and dense films.", "g_per_cm3": 2.32}, "thermal_conductivity": {"method": "Calculated by the harmonic theory of Allen and Feldman, in r²SCAN+rVV10 without spin, by our plane-wave PAW DFT code. That relaxed the cell's atoms again at its volume, to 0.003 eV/Å, and found its force constants by perturbation theory, at 500 eV and Γ. They were interpolated to 4×4×4 wavevectors, with the long-ranged forces of the Born charges. A mode's diffusivity sums its couplings to the others by the heat flux, and we gave that sum's delta function a Gaussian's standard deviation of 1.5 meV, which is four spacings of the lower half of the modes. The modes have Bose–Einstein statistics, and the structure is frozen at every temperature. Anharmonicity, the long free paths of sound waves, any electrons' heat and a film's interfaces are left out.", "known_error": "It usually reads low, and it failed its check on films. For about 55 bulk oxide glasses at room temperature, it gave a median 0.8 of the measured value, and 0.65 to 1.1 for eight in ten. About a quarter of those were measured as diffusivities, which we multiplied by our own heat capacities. For 19 oxide and nitride films the median was 0.8 too, but that range was 0.5 to 1.6, and it predicted the changes between one laboratory's films no better than assuming none. In–Zn and In–Ga–Zn oxides read 0.45 to 0.75, and no oxide of Hf or Zr could be checked. Other temperatures are nearly unchecked, and the cold values can be much lower still, as Si₃N₄'s was at 100 K.", "at_300_k_w_per_m_k": 0.875, "along_x_y_and_z_at_300_k_w_per_m_k": [0.845, 0.857, 0.924], "by_temperature_w_per_m_k": {"100 K": 0.442, "150 K": 0.614, "200 K": 0.732, "250 K": 0.815, "300 K": 0.875, "400 K": 0.956, "500 K": 1.01, "600 K": 1.04}}, "dielectric_response": {"method": "Perturbation theory in r²SCAN+rVV10 by our DFT code, on a shifted 2×2×2 mesh, with the ions' part from the harmonic modes at Γ. One soft mode can dominate that part in a cell.", "known_error": "These weren't themselves checked against measurements. In 356 oxide cells both constants were a median 2% above those of a method in VASP, whose static constant erred by about 25% against measured oxides. That one was 1.6 to 1.8 times too high for five of nine films with much La or Zr, and only 0.4 to 0.6 of the four highest measured constants, those of Nb₂O₅, SrTa₂O₆, LaLuO₃ and a bismuth borate.", "electronic_dielectric_constant": 2.25, "static_dielectric_constant": 4.86, "mean_born_charges_e": {"B": 2.06, "Mg": 1.98, "O": -1.61, "Si": 3.15}}, "run_times": ["r²SCAN+rVV10 relaxation, perturbation theory with a field and Allen–Feldman sums in our DFT code (97 atoms): 402 s on 16 vCPUs (AMD EPYC)."]}